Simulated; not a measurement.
{"formula": "Rb2Te", "space_group": "P6_3/mmc", "property": "electric field gradients and quadrupole couplings", "method": {"name": "r²SCAN+rVV10", "program": "dft", "known_error": "In our tests on 74 crystals, 83 quadrupole couplings of various elements lay typically 10% from the measured ones, and within 25% four times in five, though small ones can be far off."}, "notes": ["The gradients are for atoms at rest. Vzz is the tensor's principal value of largest size. A coupling is the size of eQVzz/h, for the isotope's tabulated quadrupole moment Q (Stone, IAEA, INDC(NDS)-0833, 2021). A site's number counts its element's sites in the structure's order.", "Spin–orbit coupling is left out, which can move the gradients at and beside Te. In our tests it moved some heavy elements' by next to nothing, and Bi's in Bi₂Se₃ by over half.", "The remaining notes are on the crystal's structure and ground state.", "A real form can lie above another if it is made at high pressure or temperature. DFT can also misrank two forms, as r²SCAN puts rutile above anatase, and hcp Co above bcc.", "The gap in r²SCAN+rVV10 is typically 20 to 30% too narrow, by our tests.", "With spin–orbit coupling a gap in r²SCAN+rVV10 is usually too narrow, so it needn't be nearer the real one than the gap without."], "caution": "The crystal's structure or ground state is in some doubt; see the notes after the results.", "values": {"sites": {"Rb1": {"Vzz_1e21_V_per_m2": 4.22, "asymmetry": 0.0, "Vzz_axis": "along c (towards a neighbouring Rb)", "isotope": "87Rb", "quadrupole_coupling_size_MHz": 13.6, "highest_NQR_line_MHz": 6.81}, "Rb2": {"Vzz_1e21_V_per_m2": 0.55, "asymmetry": 0.0, "Vzz_axis": "along c (towards a neighbouring Te)", "isotope": "87Rb", "quadrupole_coupling_size_MHz": 1.79, "highest_NQR_line_MHz": 0.893}, "Te": {"Vzz_1e21_V_per_m2": -1.32, "asymmetry": 0.0}}}, "structure": {"cell": {"a": 6.056, "c": 7.795}, "sites": [["Rb", "2a", 0, 0, 0], ["Rb", "2c", "1/3", "2/3", 0.25], ["Te", "2d", "1/3", "2/3", 0.75]], "relaxed_in": "r²SCAN+rVV10", "starting_structure": "a calculated one from the Materials Project"}, "ground_state": {"method": "r²SCAN+rVV10", "program": "dft", "energy_above_hull_meV_per_atom": 10, "magnetic_order": "none"}, "notes_on_the_results": {"notes": ["The remaining notes are on the crystal's structure and ground state.", "The crystal lies 10 meV per atom above another structure of this formula, one from the Materials Project in space group Pnma."]}, "run_times": {"this_property": ["r²SCAN+rVV10 single point with electric field gradients (6 atoms, 180 k-points): 8 s on 4 vCPUs (AMD EPYC)."]}}